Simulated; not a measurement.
{"formula": "NdPO4", "space_group": "P2_1/c", "property": "orbital make-up of the electronic states", "method": {"name": "r²SCAN, with Löwdin's projections of the states", "program": "our DFT code", "known_error": "In our tests on 61 crystals, our DFT code and VASP agreed within 0.05 eV on a centre and 1 point on a share nine times in ten, but another choice of orbitals often changes a share by 10 to 60% of itself, and typically moves a centre by 0.1 eV, or by 0.3 for an early metal's d and 0.7 for a metal's p."}, "notes": ["Our DFT code projects the states on free atoms' orbitals, made orthogonal by Löwdin's method, and our own script averages over energy, so counts and shares are approximate.", "A shell's centre is the mean energy of the middle 80% of its filled states, over all its element's atoms, and its marks are the means around their 10% and 90% points. Its count includes its share of the bonds, so a formally empty shell has one too.", "What a shell has below the lowest energy that is counted, as in the 2s bands of N, O and F, is left out, so its count can be short.", "Energies are from the valence-band top, and states are counted down to −12 eV. A shell may have gaps between its marks, so its centre is a mean and needn't be a level. Weight in a distant band can pull a mark far out, and the centre too.", "The shares of the highest filled and the lowest empty state are means over any states that are degenerate with them. Those within 0.3 eV can differ, since a flatter band nearby can outweigh that state.", "The rest of the states lies in shells that aren't named, such as most elements' outer s, or in no orbital, as between the atoms. Most metals' empty p shells aren't projected on, so their neighbours' counts and shares take in part of that weight.", "The d shell of Nd is wide enough to take in part of the neighbours' states, so its weight in the filled states can be too high.", "The remaining notes are on the crystal's structure and ground state.", "Nd is calculated as trivalent, with its 4f electrons held in the core, so their moment and levels are left out. Its PAW file is pslibrary's, regenerated with an added f projector that was set by agreement with VASP.", "The gap in r²SCAN is usually too narrow, but the 4f levels that are left out, above all Pr's and Tb's, can really lie inside a wide gap, and make the real one narrower still."], "caution": "The crystal's structure or ground state is in some doubt; see the notes after the results.", "values": {"filled_shells": {"Nd 5d": {"electrons_per_atom": 1.1, "centre_eV": -3.23, "lower_mark_eV": -6.0, "upper_mark_eV": -0.9}, "P 3p": {"electrons_per_atom": 1.0, "centre_eV": -4.9, "lower_mark_eV": -5.5, "upper_mark_eV": -3.2}, "O 2p": {"electrons_per_atom": 5.0, "centre_eV": -2.54, "lower_mark_eV": -5.6, "upper_mark_eV": -0.5}}, "shares_within_0.3_eV_of_the_valence_band_top_percent": {"O 2p": 97, "Nd 5d": 1, "the rest": 1}, "shares_within_0.3_eV_of_the_conduction_band_bottom_percent": {"Nd 5d": 84, "O 2p": 5, "P 3p": 2, "the rest": 9}, "shares_of_the_highest_filled_state_percent": {"O 2p": 98, "the rest": 1}, "shares_of_the_lowest_empty_state_percent": {"Nd 5d": 85, "O 2p": 2, "P 3p": 2, "the rest": 11}}, "structure": {"cell": {"a": 6.413, "b": 6.984, "c": 8.152, "beta": 126.19}, "sites": [["Nd", "4e", 0.183, 0.1575, 0.2822], ["P", "4e", 0.3097, 0.6622, 0.1969], ["O", "4e", 0.1179, 0.6674, 0.6185], ["O", "4e", 0.1913, 0.5051, 0.2506], ["O", "4e", 0.3359, 0.6044, 0.0275], ["O", "4e", 0.4132, 0.2122, 0.1248]], "relaxed_in": "r²SCAN", "starting_structure": "a measured one from the Crystallography Open Database"}, "ground_state": {"method": "r²SCAN", "program": "our DFT code", "energy_above_hull_meV_per_atom": 0, "magnetic_order_without_4f_moments": "none"}, "notes_on_the_results": {"notes": ["The remaining notes are on the crystal's structure and ground state.", "Only estimates put some other structures of this formula higher, so one may still be lower. They rest partly on a stored DFT result in VASP's r²SCAN+D3, shifted by a fit to the scale of our DFT code's r²SCAN, and partly on a structure that a learned potential relaxed, and DFT didn't."]}, "run_times": {"this_property": ["Our DFT code, r²SCAN single point with density of states (24 atoms, 4×4×4 k-mesh, 648-point k-mesh for the density of states): 46 s on 16 vCPUs (AMD EPYC)."]}}